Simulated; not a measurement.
{"formula": "ThPtGa", "space_group": "P-62m", "property": "phonon-limited electrical resistivity", "method": {"name": "Harmonic phonons and their coupling to the electrons by linear response in r²SCAN, without spin–orbit coupling, and then the Boltzmann equation, whose result our own script scales to the converged plasma energy", "program": "dft", "known_error": "In our tests it gave 0.35 to 1.6 times the measured resistivities of 37 compounds, and typically 0.85 times."}, "notes": ["The mesh of phonons stands for a supercell 12 Å wide. The electrons' smearing of 0.4 eV, with which the phonons were calculated, can hide a weak charge-density wave. For the sums over the Fermi surface, the phonons and their coupling were interpolated onto a much denser mesh.", "The resistivity that is given without an axis is the inverse of the conductivity's mean over directions, the mean free path is a mean too, and the plasma energy a root mean square.", "Spin–orbit coupling is left out, which may matter with Th and Pt.", "In our tests on 20 superconductors, λ in r²SCAN was typically 1.5 times the value inferred from experiment."], "caution": "Some of these results are doubtful; see the notes after them.", "values": {"resistivity_300K_microohm_cm": 44, "resistivity_by_axis_300K_microohm_cm": {"a": 55, "c": 32}, "resistivity_rise_300K_percent_per_K": 0.34, "resistivity_77K_microohm_cm": 9.2, "resistivity_of_8nm_wire_along_best_of_three_axes_300K_microohm_cm": 50, "current_weighted_mean_free_path_300K_nm": 8.5, "drude_lifetime_300K_fs": 14, "electronic_thermal_conductivity_by_wiedemann_franz_300K_W_per_m_K": 17, "plasma_energy_eV": 2.9, "plasma_energy_by_axis_eV": {"a": 2.4, "c": 3.6}, "root_mean_square_fermi_speed_1e6_m_per_s": 0.41, "states_of_both_spins_at_fermi_level_per_eV_per_atom": 0.39, "electron_phonon_coupling_lambda": 0.34, "transport_electron_phonon_coupling": 0.35, "phonon_energy_below_which_half_of_the_transport_coupling_lies_meV": 10, "phonon_energy_below_which_half_of_the_resistivity_at_77K_lies_meV": 9.7}, "structure": {"cell": {"a": 7.347, "c": 4.092}, "sites": [["Th", "3f", 0.4146, 0, 0], ["Pt", "1a", 0, 0, 0], ["Pt", "2d", "1/3", "2/3", 0.5], ["Ga", "3g", 0.7609, 0, 0.5]], "relaxed_in": "r²SCAN", "starting_structure": "a calculated one from the Materials Project"}, "ground_state": {"method": "r²SCAN", "program": "dft", "energy_above_hull_meV_per_atom": 0, "magnetic_order": "none"}, "notes_on_the_results": {"notes": ["The density of states is averaged over much less than 0.1 eV, and a mean over that range differs from it.", "In μΩ cm, the resistivity is 1207 times the transport coupling, λ_tr, over the square of the plasma energy in eV, times 0.98 for how fully 300 K excites the phonons, and times 0.86 for the rest: the current favours the states that scatter least, and the bands change within kT of the Fermi level. The rise with temperature and the value at 77 K are by Ziman's formula, which at 77 K lay 10 to 80% above the full Boltzmann equation in our tests.", "The wire is a square one along c, the best of three directions at right angles, whose walls scatter every electron diffusely. Wires in other directions may differ: in our two tests on cubic metals, they gave up to 7% more in NiAl, and about twice as much in ReO₃.", "The mean free path isn't scaled to the converged plasma energy, and its convergence with the mesh for the Fermi surface wasn't checked. With an eighth of the points on the mesh for the Fermi surface, the resistivity comes out 1% lower, and changes by up to 2% along single directions, and the wire's differs by 1%. The full mesh's density of states is within 3% of the converged one. The phonons' own mesh wasn't refined. At q = (0, 0, 0.5) and q = (0.5, 0, 0.5) in the reciprocal axes of the cell that is given, where a distortion would double the primitive cell, the phonons are merely interpolated, so an instability there could be missed.", "The remaining notes are on the crystal's structure and ground state.", "Learned potentials relaxed some other structures of this formula and put them higher, and DFT didn't calculate them, so one may still be lower."]}, "run_times": {"this_property": ["r²SCAN single point, 2 runs (9 atoms): 12 s (54 k-points) and 35 s (588 k-points) on 4 vCPUs (Intel Xeon).", "r²SCAN relaxation (9 atoms, 225 k-points, 2 steps): 22 s on 4 vCPUs (Intel Xeon).", "r²SCAN DFPT electron–phonon coupling with its ground state, Boltzmann resistivity and Eliashberg equations (9 atoms, 324 k-points, 12-point q-mesh, 6,144-point fine k- and q-mesh): 12 min on 60 vCPUs (AMD EPYC).", "Together these used 12 vCPU-hours."]}}